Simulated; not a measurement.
{"what": "the O 1s, Hf 4f and Zn 2p XPS lines at a defect", "defect": "a vacancy of O", "passivant": "2 H", "place": "0.6 Å into the amorphous InGaZn₄O₇ from interface 1, amorphous InGaZn₄O₇ under amorphous HfO₂", "stack": "amorphous HfO₂ on amorphous InGaZn₄O₇", "series": ["XPS lines: the passivants of one O vacancy (at O142, a vacancy of O) in a stack of amorphous HfO₂ on amorphous InGaZn₄O₇, by the passivant", "XPS lines: 2 H at the O vacancy of amorphous InGaZn₄O₇ in a stack of amorphous HfO₂ on amorphous InGaZn₄O₇, by its depth at interface 1, amorphous InGaZn₄O₇ under amorphous HfO₂"], "model": "The clean cell has 263 atoms and is 11.0 × 11.0 Å in the plane. It repeats 14 Å of amorphous InGaZn₄O₇ and 12 Å of amorphous HfO₂, with no vacuum. The periodic stack has 14 Å of amorphous InGaZn₄O₇ and 12 Å of amorphous HfO₂, with two abrupt interfaces and no hydrogen. Both glasses were melted and quenched together, with walls to keep their cations from mixing, on the learned potential NEP89, and then annealed on the learned potential PET-MAD, while a restraint kept the layers from polarising along the normal. This one was chosen from 10 that r²SCAN relaxed, by their energies, gaps, built-in fields and odd coordinations. r²SCAN aged it by keeping whichever of 560 local disturbances lowered it, and relaxed its atoms and its period at a fixed area. It is one model of many possible local structures.", "method": "XPS binding energies by ΔSCF in VASP 6.6.1, with plane waves to 420 eV and PAW potentials, in the screened hybrid HSE06, the meta-GGA r²SCAN and the GGA PBEsol, each self-consistent. A binding energy is the total energy with one core electron taken from one atom, less the ground state's, with the atoms held. The valence electrons relax about the hole. The hole is spherical and has no spin, and the other core electrons are frozen, so there are no multiplets, spin–orbit splittings, satellites or widths. The structures were relaxed beforehand in our DFT code's HSE06. The runs have the one k-point (¼, ¼, ¼). The electron leaves the cell, and the hole's periodic images are removed by this study's own solution of Komsa and Pasquarello's model, with the layers' calculated optical permittivities. That leaves a lone hole at its nearest interface, with the thick layer on each side going on for ever, and with any layer of under 8.5 Å between them as it is. No layer has free carriers. The defect has the lowest form that a search found near its site, from starts that were built by rule or proposed by learned potentials. It's named as it was built, and its bonds show what it became. Only a few of the added and near atoms have a hole. Most near ones were picked for a bond to an added atom or for the largest change of their potential in our DFT code, so they aren't typical. Each charge has the spin that a search for lower electronic states found in our DFT code, and keeps it with the hole. Of the charges that stayed at the defect, those given are up to three that HSE06 has lowest as the Fermi level crosses the upper half of the gap of amorphous InGaZn₄O₇, with the one at its top, and the neutral one of a bare O vacancy. None under −4 was tried, and those over +4 only for some impurities and added protons. The defect's own images are removed by that model too, with static permittivities, and its cell is lined up with the clean stack at the far atoms. The PAW files are Ga_d, H, Hf_sv_GW, In_d, O and Zn. VASP's warning from BRMIX comes once, as a charged cell's run starts from neutral atoms' densities, and is harmless there. Where mixing didn't settle, a run went on by direct minimisation, and any error from FEXCP is that first try's.", "known_errors": "Against measurements, this study's HSE06 values (r²SCAN's at metals) were off on average by 0.32 eV (28.4%) in 55 shifts of atoms at interfaces or defects (with the right sign in 50 of the 51 of 0.3 eV or more), 0.33 eV (12.1%) in 16 shifts between layers (with the right sign in 16 of the 16 of 0.3 eV or more) and 0.42 eV (42% of a typical shift of 1 eV) in 38 lines counted from another element's or from a metal's Fermi level. Our marks are 25% with nine right signs in ten for each of the first two groups, and 0.5 eV for the third. By those, the first misses. Without GeO₂'s values, whose miss led us to change Ge's PAW file, the first group was 0.29 eV (26.6%) off, and the first misses. 49 more measured values have no calculated one. A measured peak's assignment to a bonding is itself often inferred, and some were measured on another shell, as Ga's and Ge's 3d. Of the shifts in the first two groups, O's 12 were 0.50 eV (32.1%) off. As a test of the frozen core, HSE06's shifts between gas molecules were set against all-electron ΔSCF in PySCF: O 1s was, on average over 15 shifts, 0.02 eV (1%) off; Hf 4f was, on average over 3 shifts, 0.29 eV (21%) too large; Zn 2p was, on average over 2 shifts, 0.07 eV (5%) too small. In r²SCAN, a cell of twice the area moved six shifts in three clean stacks by up to 0.04 eV (4% of a shift of 1 eV), and a 4 × 4 mesh of k-points by up to 0.01. A shift between two layers includes this model's interface dipole. Its error can only be judged from the band offsets, which have the functional's own error too. Over this study's defects the size checks average 0.02, 0.03 and 0.07 eV at charges 0, ±1 and ±2 (about 9, 3 and 6% of the initial-state changes), though far-reaching forms have none. At ±3 and ±4, where few have one, the correction for the defect's images averages 0.4 eV (25%). No higher charge has one, so those are the least sure. ", "notes": ["With the defect in charge +4, the passivant has left the vacancy's neighbours, and bonds only to O116 and O104; 36 bonds beyond the defect's own atoms have formed or broken, so the changes include a rearrangement of the stack.", "With the defect in charge +2, 6 bonds beyond the defect's own atoms have formed or broken, so the changes include a rearrangement of the stack."], "conventions": "A shift is positive where the binding energy is higher, and counts from a layer's mean line in the clean stack: O 1s and Zn 2p from that of the amorphous InGaZn₄O₇ and O 1s and Hf 4f from that of the amorphous HfO₂. A mean line is that of the layer's regular inner atoms, with their mean initial state and the mean screening of up to three of them. A shift's initial-state part is that of the core's Kohn–Sham level in the ground state, and its final-state part is the rest, which comes from how the hole is screened. Where both layers have an element, each atom's shift counts from the layer in which it lies. No shift between the two layers is given, since this model's interface dipole is probably far from a real stack's. Each binding energy is calculated as a difference from the same line in a gas, and put on an absolute scale by the measured O 1s at 539.9 eV in H₂O (as given in Huang, J. Chem. Theory Comput., 20, 7990, 2024) and Zn 2p₃/₂ at 1029.1 eV in Zn (as given in J. Chem. Phys., 68, 696, 1978). A shift uses no measured value. The valence edge of amorphous InGaZn₄O₇ is its bulk's, at the layer's middle in the clean stack, in each functional's own bands, and a crystal's includes spin–orbit coupling. Its distance from this cell's last filled level is our DFT code's, with r²SCAN's for PBEsol. A measurement from the Fermi level is higher by that level's height over the edge. An IAO charge is an atom's charge in our DFT code's intrinsic atomic orbitals, in HSE06, without the hole. Atoms keep their numbers in the clean stack. A depth counts from the plane that divides two layers, which an interface's own atoms can lie on either side of. Interface 1 is amorphous InGaZn₄O₇ under amorphous HfO₂. Interface 2 is amorphous InGaZn₄O₇ over amorphous HfO₂. Added atoms follow the last. A change is an atom's binding energy with the defect, less its own in the clean stack. Places in Å count from the defect's centre, with z across the layers. In the model of the images the defect is three Gaussian charges of either sign, at that centre and 4 Å above and below it, which add up to its own and are fitted to the far atoms' levels.", "mean_lines_of_the_clean_stack": [{"line": "Zn 2p", "layer": "amorphous InGaZn₄O₇", "inner_atoms": 20, "of_which_a_hole_counts_in_the_mean": 3, "shift_eV": "the zero", "Zn 2p₃/₂ binding energy from the valence edge of amorphous InGaZn₄O₇, eV": {"HSE06": 1019.28, "r²SCAN": 1019.96, "PBEsol": 1020.03}, "standard_deviation_of_their_initial_state_shifts_in_PBEsol_eV": 0.21, "slope_of_the_layer's_initial_state_shifts_along_z_in_PBEsol_eV_per_nm": -0.12, "part of the line that is screening by the other layers, in the continuum model, eV": -0.01}, {"line": "O 1s", "layer": "amorphous InGaZn₄O₇", "inner_atoms": 44, "of_which_a_hole_counts_in_the_mean": 3, "shift_eV": "the zero", "O 1s binding energy from the valence edge of amorphous InGaZn₄O₇, eV": {"HSE06": 527.89, "r²SCAN": 528.72, "PBEsol": 529.04}, "standard_deviation_of_their_initial_state_shifts_in_PBEsol_eV": 0.29, "slope_of_the_layer's_initial_state_shifts_along_z_in_PBEsol_eV_per_nm": -0.12, "part of the line that is screening by the other layers, in the continuum model, eV": -0.01}, {"line": "Hf 4f", "layer": "amorphous HfO₂", "inner_atoms": 21, "of_which_a_hole_counts_in_the_mean": 3, "shift_eV": "the zero", "Hf 4f binding energy on a scale that puts the mean O 1s line of the amorphous HfO₂ at 531 eV, less that of gaseous HfF₄ from the vacuum, eV": {"HSE06": -7.97, "r²SCAN": -7.9, "PBEsol": -8.04}, "standard_deviation_of_their_initial_state_shifts_in_PBEsol_eV": 0.26, "slope_of_the_layer's_initial_state_shifts_along_z_in_PBEsol_eV_per_nm": 0.15, "part of the line that is screening by the other layers, in the continuum model, eV": 0.01}, {"line": "O 1s", "layer": "amorphous HfO₂", "inner_atoms": 39, "of_which_a_hole_counts_in_the_mean": 3, "shift_eV": "the zero", "standard_deviation_of_their_initial_state_shifts_in_PBEsol_eV": 0.27, "slope_of_the_layer's_initial_state_shifts_along_z_in_PBEsol_eV_per_nm": 0.15, "part of the line that is screening by the other layers, in the continuum model, eV": 0.01}], "the_same_atoms_in_the_clean_stack": [{"atom": "O116", "place": "1.2 Å into the amorphous InGaZn₄O₇ from interface 1", "bonds_angstrom": {"Zn46": 1.901, "Zn33": 1.969, "Zn29": 2.044, "Hf174": 2.355}, "iao_charge": -1.28, "O 1s shift, eV": {"HSE06": -0.06, "r²SCAN": -0.03, "PBEsol": -0.01}, "parts_of_PBEsol's_shift_eV": {"initial_state": -0.08, "final_state": 0.07}}, {"atom": "O217", "place": "0.1 Å into the amorphous InGaZn₄O₇ from interface 1", "bonds_angstrom": {"Zn53": 1.964, "Hf162": 2.051, "Hf169": 2.242}, "bond_angles_degrees": [102, 117, 137], "iao_charge": -1.0, "O 1s shift, eV": {"HSE06": -0.75, "r²SCAN": -0.73, "PBEsol": -0.71}, "parts_of_PBEsol's_shift_eV": {"initial_state": -0.82, "final_state": 0.11}}, {"atom": "Hf174", "place": "0.3 Å into the amorphous HfO₂ from interface 1", "bonds_angstrom": {"O81": 2.044, "O142": 2.048, "O245": 2.07, "O190": 2.085, "O243": 2.106, "O116": 2.355}, "iao_charge": 1.5, "Hf 4f shift, eV": {"HSE06": 0.05, "r²SCAN": 0.02, "PBEsol": 0.01}, "parts_of_PBEsol's_shift_eV": {"initial_state": 0.02, "final_state": -0.01}}, {"atom": "Zn53", "place": "1.5 Å into the amorphous InGaZn₄O₇ from interface 1", "bonds_angstrom": {"O111": 1.936, "O217": 1.964, "O92": 1.992, "O142": 2.023}, "iao_charge": 1.49, "Zn 2p shift, eV": {"HSE06": -0.42, "r²SCAN": -0.38, "PBEsol": -0.34}, "parts_of_PBEsol's_shift_eV": {"initial_state": -0.2, "final_state": -0.14}}], "with_the_defect": [{"charge": "+4", "net_spin_moment_mu_B": 0, "Fermi levels at which our DFT code's HSE06 has it lowest of the charges that stayed at the defect, in eV over the valence edge of amorphous InGaZn₄O₇ where that layer comes nearest, in a gap of 2.47 eV": [0.0, 2.19], "place": "1.2 Å into the amorphous InGaZn₄O₇ from interface 1", "new_bonds_angstrom": {"Ga6–O236": 2.14, "Ga6–O238": 1.94, "In21–O143": 2.26, "Zn24–O78": 1.96, "Zn26–O117": 2.24, "Zn29–O129": 2.05, "Zn33–O111": 2.09, "Zn35–O68": 2.08, "Zn47–O118": 2.29, "Zn53–O240": 2.06, "Zn62–O98": 2.02, "O77–Hf182": 2.66, "O80–Hf167": 2.15, "O94–Hf153": 2.64, "O104–H265": 0.97, "O116–H264": 0.97, "O131–Hf175": 2.09, "O133–Hf144": 2.66, "Hf145–O192": 2.39, "Hf145–O256": 2.67, "Hf172–O250": 2.3, "Hf176–O241": 2.74}, "broken_bonds_angstrom": {"Ga9–O241": 3.1, "In15–O111": 3.48, "In19–O123": 2.94, "In21–O240": 3.64, "Zn24–O68": 3.23, "Zn25–O87": 2.86, "Zn29–O116": 3.31, "Zn29–O243": 2.43, "Zn32–O81": 2.85, "Zn35–O104": 4.11, "Zn48–O143": 2.93, "Zn62–O104": 3.09, "O70–Hf153": 3.02, "O80–Hf159": 3.07, "O119–Hf171": 2.99, "O131–Hf162": 3.05, "Hf145–O201": 3.25, "Hf172–O251": 3.3, "Hf182–O192": 3.66}, "atoms_with_a_hole": [{"atom": "O116", "which": "bonded to the added H", "place": "1.3 Å into the amorphous InGaZn₄O₇ from interface 1", "bonds_angstrom": {"H264": 0.966, "Zn33": 2.105, "Zn46": 2.122, "Hf174": 2.255}, "iao_charge": -0.96, "O 1s shift, eV": {"HSE06": 2.96, "r²SCAN": 2.86, "PBEsol": 2.59}, "parts_of_PBEsol's_shift_eV": {"initial_state": 1.83, "final_state": 0.76}, "change_eV": {"HSE06": 3.01, "r²SCAN": 2.9, "PBEsol": 2.59}, "parts_of_PBEsol's_change_eV": {"initial_state": 1.91, "final_state": 0.68}}, {"atom": "O217", "which": "4.1 Å from the defect's centre", "place": "at interface 1", "bonds_angstrom": {"Zn53": 1.95, "Hf162": 2.049, "Hf169": 2.164}, "bond_angles_degrees": [100, 128, 132], "iao_charge": -0.98, "O 1s shift, eV": {"HSE06": -0.09, "r²SCAN": -0.09, "PBEsol": -0.11}, "parts_of_PBEsol's_shift_eV": {"initial_state": -0.25, "final_state": 0.14}, "change_eV": {"HSE06": 0.66, "r²SCAN": 0.64, "PBEsol": 0.6}, "parts_of_PBEsol's_change_eV": {"initial_state": 0.57, "final_state": 0.03}}, {"atom": "Hf174", "which": "2.4 Å from the defect's centre", "place": "0.5 Å into the amorphous HfO₂ from interface 1", "bonds_angstrom": {"O81": 1.932, "O243": 1.947, "O245": 2.038, "O190": 2.146, "O116": 2.255}, "iao_charge": 1.53, "Hf 4f shift, eV": {"HSE06": 0.92, "r²SCAN": 0.81, "PBEsol": 0.74}, "parts_of_PBEsol's_shift_eV": {"initial_state": 0.78, "final_state": -0.04}, "change_eV": {"HSE06": 0.86, "r²SCAN": 0.79, "PBEsol": 0.74}, "parts_of_PBEsol's_change_eV": {"initial_state": 0.76, "final_state": -0.02}}, {"atom": "Zn53", "which": "3.2 Å from the defect's centre", "place": "1.8 Å into the amorphous InGaZn₄O₇ from interface 1", "bonds_angstrom": {"O217": 1.95, "O111": 1.984, "O92": 1.994, "O240": 2.065}, "iao_charge": 1.49, "Zn 2p shift, eV": {"HSE06": 0.49, "r²SCAN": 0.49, "PBEsol": 0.45}, "parts_of_PBEsol's_shift_eV": {"initial_state": 0.56, "final_state": -0.11}, "change_eV": {"HSE06": 0.91, "r²SCAN": 0.87, "PBEsol": 0.79}, "parts_of_PBEsol's_change_eV": {"initial_state": 0.76, "final_state": 0.03}}], "near_atoms_angstrom": {"O116": [-0.86, 1.1, -0.03], "H265": [1.43, -0.82, -0.33], "Zn33": [-0.46, 0.35, -1.96], "H264": [-1.67, 1.56, -0.3], "Hf174": [-1.69, -0.09, 1.7], "O111": [0.27, -1.6, -1.79], "O104": [2.21, -1.05, 0.2], "O201": [1.82, 1.68, 0.05], "Zn46": [0.34, 2.63, 0.81], "O190": [-2.4, -1.64, 0.4], "Ga6": [2.66, 0.59, 1.26], "Zn53": [0.2, -3.12, -0.51], "O97": [-2.38, -0.53, -2.18], "O95": [1.42, 0.63, -2.95], "Zn36": [-3.49, -0.03], "Zn62": [1.99, -1.2, -2.88], "O243": [-3.4, 0.75, 1.28], "O261": [2.2, -2.99], "Zn50": [2.99, -2.67], "O217": [0.84, -3.83, 1.19], "O68": [-3.83, 1.88, -1.24], "Zn29": [-3.56, 2.98, 0.34]}, "PBEsol's initial-state changes of the near atoms' lines, with no hole, eV": {"O116 1s": 1.91, "Zn33 2p": 0.61, "Hf174 4f": 0.76, "O111 1s": 0.9, "O104 1s": 0.8, "O201 1s": 0.13, "Zn46 2p": 0.7, "O190 1s": 1.11, "Ga6 2p": 0.7, "Zn53 2p": 0.76, "O97 1s": 0.79, "O95 1s": 0.48, "Zn36 2p": 0.79, "Zn62 2p": 1.17, "O243 1s": 0.77, "O261 1s": 0.6, "Zn50 2p": 0.65, "O68 1s": 0.8, "Zn29 2p": 0.76}}, {"charge": "+2", "net_spin_moment_mu_B": 0, "Fermi levels at which our DFT code's HSE06 has it lowest of the charges that stayed at the defect, in eV over the valence edge of amorphous InGaZn₄O₇ where that layer comes nearest, in a gap of 2.47 eV": [2.2, 2.47], "place": "0.1 Å into the amorphous InGaZn₄O₇ from interface 1", "new_bonds_angstrom": {"Ga6–H265": 1.62, "Zn33–O111": 2.17, "Zn53–O240": 2.04, "O131–Hf175": 2.62, "Hf174–H265": 2.24, "O217–H264": 0.97}, "broken_bonds_angstrom": {"In15–O83": 2.74, "In15–O111": 3.58, "In21–O240": 3.64, "Hf181–O251": 2.89}, "atoms_with_a_hole": [{"atom": "O116", "which": "3.3 Å from the defect's centre", "place": "1.2 Å into the amorphous InGaZn₄O₇ from interface 1", "bonds_angstrom": {"Zn46": 1.921, "Zn33": 2.076, "Hf174": 2.165, "Zn29": 2.217}, "iao_charge": -1.21, "O 1s shift, eV": {"HSE06": 0.36, "r²SCAN": 0.35, "PBEsol": 0.34}, "parts_of_PBEsol's_shift_eV": {"initial_state": 0.35, "final_state": -0.01}, "change_eV": {"HSE06": 0.41, "r²SCAN": 0.38, "PBEsol": 0.35}, "parts_of_PBEsol's_change_eV": {"initial_state": 0.44, "final_state": -0.09}}, {"atom": "O217", "which": "bonded to the added H", "place": "0.1 Å into the amorphous InGaZn₄O₇ from interface 1", "bonds_angstrom": {"H264": 0.973, "Zn53": 1.986, "Hf162": 2.232, "Hf169": 2.75}, "iao_charge": -0.94, "O 1s shift, eV": {"HSE06": 1.59, "r²SCAN": 1.59, "PBEsol": 1.39}, "parts_of_PBEsol's_shift_eV": {"initial_state": 0.6, "final_state": 0.79}, "change_eV": {"HSE06": 2.34, "r²SCAN": 2.32, "PBEsol": 2.1}, "parts_of_PBEsol's_change_eV": {"initial_state": 1.42, "final_state": 0.68}}, {"atom": "Hf174", "which": "bonded to the added H", "place": "0.3 Å into the amorphous HfO₂ from interface 1", "bonds_angstrom": {"O243": 2.024, "O245": 2.03, "O190": 2.066, "O81": 2.068, "O116": 2.165, "H265": 2.242}, "iao_charge": 1.48, "Hf 4f shift, eV": {"HSE06": 0.48, "r²SCAN": 0.41, "PBEsol": 0.37}, "parts_of_PBEsol's_shift_eV": {"initial_state": 0.47, "final_state": -0.1}, "change_eV": {"HSE06": 0.43, "r²SCAN": 0.39, "PBEsol": 0.36}, "parts_of_PBEsol's_change_eV": {"initial_state": 0.45, "final_state": -0.09}}, {"atom": "Zn53", "which": "2.5 Å from the defect's centre", "place": "2.0 Å into the amorphous InGaZn₄O₇ from interface 1", "bonds_angstrom": {"O111": 1.904, "O92": 1.957, "O217": 1.986, "O240": 2.041}, "iao_charge": 1.49, "Zn 2p shift, eV": {"HSE06": 0.07, "r²SCAN": 0.09, "PBEsol": 0.08}, "parts_of_PBEsol's_shift_eV": {"initial_state": 0.15, "final_state": -0.07}, "change_eV": {"HSE06": 0.49, "r²SCAN": 0.47, "PBEsol": 0.42}, "parts_of_PBEsol's_change_eV": {"initial_state": 0.35, "final_state": 0.07}}], "near_atoms_angstrom": {"H265": [0.17, 0.77, -0.1], "H264": [-0.11, -1.31, 0.57], "O217": [0.4, -1.96, 0.05], "Ga6": [1.7, 1.27, -0.3], "Hf174": [-1.96, 1.24, 0.42], "O81": [-1.66, -0.4, 1.64], "Zn53": [-0.11, -1.65, -1.85], "O254": [1.03, -0.59, 2.28], "O190": [-2.78, -0.16, -0.86], "O111": [-0.25, -0.11, -2.96], "O131": [2.9, 0.57, 0.95], "Zn32": [-2.51, -1.84, 0.24], "O104": [2.42, 0.53, -1.91], "Hf162": [2.29, -1.77, 1.21], "O116": [-1.44, 2.74, -1.06], "O201": [1.55, 3.07], "O238": [1.54, 2.66, 1.9], "Hf154": [-0.73, -0.97, 3.41], "Zn33": [-1.01, 1.92, -2.92], "O185": [-0.71, -2.95, 2.79], "Hf169": [-0.19, -4.3, 1.36]}, "PBEsol's initial-state changes of the near atoms' lines, with no hole, eV": {"O217 1s": 1.42, "Ga6 2p": 0.72, "Hf174 4f": 0.45, "O81 1s": 0.34, "Zn53 2p": 0.35, "O254 1s": 0.38, "O190 1s": 0.33, "O111 1s": 0.19, "O131 1s": 0.43, "Zn32 2p": 0.18, "O104 1s": 0.43, "Hf162 4f": 0.48, "O116 1s": 0.44, "O201 1s": 0.26, "O238 1s": 0.19, "Hf154 4f": 0.39, "Zn33 2p": -0.04, "O185 1s": 0.27, "Hf169 4f": 0.15}}], "agreement_of_the_functionals_on_the_changes": {"margin": 0.1, "all methods": {"on_each_atom's_sign": {"agree": 8, "disagree": 0}, "on_each_pair's_order": {"agree": 24, "disagree": 0, "too_close_to_tell": 4}}, "r²SCAN against HSE06": {"on_each_atom's_sign": {"agree": 8, "disagree": 0}, "on_each_pair's_order": {"agree": 24, "disagree": 0, "too_close_to_tell": 4}, "mean_difference": -0.0437, "mean_absolute_difference_as_percent_of_the_mean_size": 3.8, "mean_absolute_difference_in_changes_between_atoms_as_percent_of_their_mean_size": 3.3}, "PBEsol against HSE06": {"on_each_atom's_sign": {"agree": 8, "disagree": 0}, "on_each_pair's_order": {"agree": 24, "disagree": 0, "too_close_to_tell": 4}, "mean_difference": -0.145, "mean_absolute_difference_as_percent_of_the_mean_size": 12.7, "mean_absolute_difference_in_changes_between_atoms_as_percent_of_their_mean_size": 12.4}}, "median minutes for one hole on 32 CPUs, with each functional starting from the last one's orbitals": {"PBEsol": 8.4, "r²SCAN": 7.8, "HSE06": 75.4}, "run_times": ["single points of the ground state in VASP, in PBEsol, then r²SCAN, then HSE06, 3 runs (263 to 264 atoms): 6,777 to 12,001 s each on 32 vCPUs (AMD EPYC, Intel Xeon).", "single points with a core hole in VASP, in PBEsol, then r²SCAN, then HSE06, 24 runs (263 to 264 atoms): 3,915 to 9,034 s each on 32 vCPUs (AMD EPYC, Intel Xeon)."]}